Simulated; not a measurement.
{"formula": "MgZn2", "space_group": "P6_3/mmc", "property": "Seebeck coefficient against doping and temperature", "of": {"carriers": "electrons"}, "method": {"name": "Boltzmann equation at a constant relaxation time, on r²SCAN's bands with spin–orbit coupling", "program": "The DFT code and BoltzTraP2 26.3.1", "known_error": "In our tests on six undoped semimetals at 300 K, it had the wrong sign in four, and missed the measured coefficients by 9 to 177 μV/K. In later tests with the DFT code on ScAs and WSi₂, whose bands overlap by over 1 eV, it had the right signs, and missed their small coefficients by up to 7 μV/K. Our only test on a doped crystal whose bands overlap by over 0.1 eV in r²SCAN was Cu₃SbSe₄, which is really a semiconductor, and there it missed measured coefficients by up to 340 μV/K."}, "notes": ["Each mass is that of one parabolic band with as many electrons and the same conductivity or Seebeck coefficient. Those are of the electrons alone, and count the undoped crystal's own among them.", "The values without an axis are for grains of all orientations side by side.", "While one sign of carrier conducts, the coefficient depends on how the relaxation time changes with energy, and not on its length. The second set of values has scattering in proportion to the density of states, which in doped crystals missed measurements by more, nearly always falling short, and sometimes had the wrong sign. Among undoped semimetals it had the measured sign in CoSi, NbP, NbAs, TaAs and ScAs, but on r²SCAN's bands not in Fe₂VAl.", "Doping only moves the Fermi level in the static crystal's bands, which is crude at 10²¹ per cm³. Phonon drag and polarons are left out, and whether the crystal can be so doped or so heated isn't calculated."], "caution": "Some of these results are doubtful; see the notes after them.", "structure": {"cell": {"a": 5.131, "c": 8.426}, "sites": [["Mg", "4f", "1/3", "2/3", 0.0625], ["Zn", "2a", 0, 0, 0], ["Zn", "6h", 0.8307, 0.6614, 0.25]], "relaxed_in": "r²SCAN", "starting_structure": "a calculated one from the Materials Project"}, "values": {"seebeck_coefficient_microvolt_per_K": null}, "ground_state": {"method": "r²SCAN", "program": "dft", "energy_above_hull_meV_per_atom": 0, "magnetic_order": "none"}, "notes_on_the_results": {"notes": ["The interpolation misses further points by about 27 meV and puts a band edge 44 meV beyond every calculated level, which is more than our check allows. So the figures are only a guide, and aren't counted as this crystal's values.", "The undoped crystal's own electrons and holes change the coefficient by 10 μV/K or more up to 10²¹ per cm³ at 300 K, up to 10²¹ at 600 K and up to 10²¹ at 900 K, and the second set's often at heavier doping and lower temperature too. Those values hang on the overlap, and on giving electrons and holes the same relaxation time. r²SCAN can close a real gap.", "The bands have an overlap of 2.05 eV, against an overlap of 1.85 eV without spin–orbit coupling. A narrow gap or an overlap can change much with the method, and these results with it.", "Within 0.3 eV of their bottom, the conduction bands have minima at a point near k = (0, 0, 0.48) (2 valleys). Here k is in the reciprocal axes of the conventional cell. Valleys with a barrier of under 15 meV between them count as one.", "BoltzTraP2 interpolated the bands from 676 k-points that symmetry leaves distinct, and misses further points in and around the overlap by about 27 meV.", "If the real crystal has a gap, even HSE06 may leave it too narrow or closed, since the structure was relaxed without one, which can move the bonds that set it.", "The undoped values hang on the overlap, and the coefficient above all on the assumption that electrons and holes have the same relaxation time.", "The highest power factor is sought among the dopings of 10¹⁷ to 10²¹ per cm³ that give the coefficient the carriers' own sign, and leave the Fermi level within 0.5 eV of the overlap. At 300, 600 and 900 K it is still rising at one of those limits. At 300, 600 and 900 K its coefficient is under 100 μV/K in size, so the carriers' own conduction of heat would leave a poor thermoelectric."]}, "run_times": {"this_property": ["r²SCAN+SOC single point with band energies, 4 runs (12 atoms, 320 k-points): from 13 s (bands at 30 k-points) to 3.1 min (bands at 249 k-points) on 16 vCPUs (AMD EPYC), summing to 4.8 min.", "BoltzTraP2, band interpolation and Boltzmann transport (12 atoms, 17 bands, 676 irreducible k-points): 34 s on 4 vCPUs (Intel Xeon).", "BoltzTraP2, band interpolation and search for valleys (12 atoms, 17 bands, 676 irreducible k-points): 23 s on 4 vCPUs (Intel Xeon).", "Together these used 81 vCPU-minutes."]}}